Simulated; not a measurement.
{"formula": "Ca4YO(BO3)3", "space_group": "Cm", "property": "second-order optical susceptibility", "method": {"name": "r²SCAN perturbation theory to third order, for the electrons at low frequency with the ions held", "program": "The DFT code, with our own scripts for the figures over directions", "known_error": "In our tests on 17 crystals with gaps over 1.5 eV in r²SCAN, a main entry was typically 15% from the one measured with infrared light and at worst 3 times it, in NaNO₂, and small entries were far rougher."}, "notes": ["The response has local fields but no excitons, and keeps r²SCAN's own gap, which is about 5.1 eV on its k-mesh, though a mesh can miss the band edges.", "d is half of χ⁽²⁾, in Voigt's notation with x along a, y along b and z normal to both. Symmetry, and Kleinman's at low frequency, gives the entries that aren't listed, and all change sign in the inverted crystal.", "A powder's d is Kurtz and Perry's root mean square over orientations, which ignores phase matching. The largest d is a size, without its sign.", "Miller's ratio is the powder's d over the cube of the mean linear susceptibility.", "The remaining notes are on the crystal's structure and ground state.", "The gap in r²SCAN is typically 20 to 30% too narrow, by our tests."], "values": {"powder_d_pm_per_V": 1.45, "largest_d_with_pump_and_harmonic_polarised_alike_pm_per_V": 2.18, "light_polarised_for_that_d": "at θ = 77° from z and φ = 61° from x", "d_pm_per_V": {"d12": 1.78, "d32": 1.15, "d13": -0.91, "d33": -0.68, "d11": -0.6, "d31": -0.56}, "refractive_indices_for_light_polarised": {"at θ = 26° from z and φ = 180° from x": 1.716, "along b": 1.745, "at θ = 64° from z and φ = 0° from x": 1.753}, "miller_ratio_pm_per_V": 0.176}, "measured": ["Measured on YCa4O(BO3)3 (Cm): refractive index 1.6844 (single crystal, at 1061 nm, least principal value, Nd-doped).", "Measured on YCa4O(BO3)3 (Cm): refractive index 1.7256 (single crystal, at 1061 nm, greatest principal value, Nd-doped)."], "structure": {"cell": {"a": 8.056, "b": 15.989, "c": 3.524, "beta": 101.22}, "sites": [["Ca", "4b", 0, 0.1121, 0], ["Ca", "4b", 0.1206, 0.317, 0.326], ["Y", "2a", 0.3615, 0, 0.6756], ["B", "2a", 0.7316, 0, 0.3722], ["B", "4b", 0.3081, 0.194, 0.7538], ["O", "2a", 0.1898, 0, 0.0958], ["O", "2a", 0.557, 0, 0.2762], ["O", "4b", 0.1494, 0.1729, 0.5569], ["O", "4b", 0.3179, 0.4254, 0.4201], ["O", "4b", 0.3297, 0.2684, 0.9514], ["O", "4b", 0.4442, 0.1411, 0.7492]], "relaxed_in": "r²SCAN", "starting_structure": "a calculated one from the Materials Project"}, "ground_state": {"method": "r²SCAN", "program": "dft", "energy_above_hull_meV_per_atom": 2, "magnetic_order": "none"}, "run_times": {"this_property": ["r²SCAN DFPT Raman tensors and χ⁽²⁾ with their ground state (18 atoms, 20 k-points, 54-point k-mesh for the density and further k-points of its own for the field's response): 84 s on 16 vCPUs (AMD EPYC)."]}}